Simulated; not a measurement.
{"formula": "Ce5Hf2O12", "space_group": "C2/m", "property": "band gap", "method": {"name": "HSE06, without phonons or spin–orbit coupling", "program": "dft", "known_error": "We have no test on such magnets, and in our tests on 44 magnetic insulators of 3d metals HSE06 missed the measured gap by 0.7 eV on average."}, "notes": ["Coordinates of k are in the reciprocal axes of the conventional cell.", "The remaining notes are on the crystal's structure and ground state.", "r²SCAN+U can choose the wrong magnetic order, or give one to a crystal that really has none."], "caution": "The crystal's structure or ground state is in some doubt; see the notes after the results.", "structure": {"cell": {"a": 12.891, "b": 6.189, "c": 7.562, "beta": 106.95}, "sites": [["Ce", "2a", 0, 0, 0], ["Ce", "4i", 0.3041, 0, 0.1407], ["Ce", "4i", 0.3039, 0, 0.6636], ["Hf", "4h", 0, 0.2435, 0.5], ["O", "4i", 0.0017, 0, 0.3168], ["O", "4i", 0.4983, 0, 0.685], ["O", "8j", 0.1558, 0.2488, 0.0732], ["O", "8j", 0.1666, 0.2704, 0.5873]], "relaxed_in": "r²SCAN+U (U = 1 eV on Ce)", "starting_structure": "a calculated one from the Alexandria database"}, "values": {"band_gap_eV": 0.21, "gap_type": "direct", "valence_top_at": "zone-boundary point k = (0, 0, 0.5)", "conduction_bottom_at": "zone-boundary point k = (0, 0, 0.5)", "least_direct_gap_eV": 0.21, "sizes_of_the_largest_moments_within_atomic_spheres_μB": {"Ce": 0.94}}, "ground_state": {"method": "r²SCAN+U", "program": "dft", "energy_above_hull_meV_per_atom": 32, "band_gap_eV": 0.0, "band_gap_with_spin_orbit_eV": 0.0, "magnetic_order": "ferromagnetic", "kind_of_order_is_decided_in_this_method": false}, "notes_on_the_results": {"notes": ["Both edges belong to the majority spin.", "The conduction bands are as low at the zone-boundary point k = (0.5, 0.5, −0.5), to within 0.01 eV.", "The remaining notes are on the crystal's structure and ground state.", "The magnetic order is undecided, since the lowest states are too close to rank with confidence.", "The crystal comes out as a metal with its U, which suits insulators: a U favours moments, and an order of charges or orbitals that would open a gap can be missed."]}, "run_times": {"this_property": ["HSE06 single point with band energies, with its SCF unconverged, 2 runs (19 atoms, 60 k-points, spin-polarised): 2.8 min (bands at 11 k-points) and 3.5 min (bands at 7 k-points) on 32 vCPUs (Intel Xeon).", "HSE06 single point with band energies, 3 runs (19 atoms, 60 k-points, spin-polarised): from 39 min (bands at 11 k-points) to 2.3 h (bands at 7 k-points) on 32 vCPUs (Intel Xeon), summing to 4.7 h.", "PBEsol+U single point, with its SCF unconverged, 2 runs (19 atoms, 8 k-points, spin-polarised): 7.1 to 11 min each on 4 vCPUs (Intel Xeon).", "PBEsol+U single point (19 atoms, 8 k-points, spin-polarised): 3.7 min on 16 vCPUs (Intel Xeon).", "PBEsol+U single point (19 atoms, 8 k-points, spin-polarised): 32 s on 4 vCPUs (Intel Xeon).", "PBEsol+U search for the lowest filling of the orbitals (19 atoms, 8 k-points, spin-polarised, light settings): 11 min on 4 vCPUs (Intel Xeon).", "Together these used 156 vCPU-hours."]}}